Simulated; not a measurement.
{"formula": "Sc2TeSe2", "space_group": "Immm", "property": "point defect", "of": {"defect": "Pr on Sc's site"}, "method": {"name": "HSE06 supercell at one k-point, with the atoms held where r²SCAN+rVV10 left them after a search in PBEsol, and corrected for its size, with the 4f electrons of Pr held in the core, as many as Pr³⁺ has", "program": "VASP 6.6.1, with our DFT code for the band gap and the permittivities, and pydefect 0.10.1 for the correction", "known_error": "This sort of defect wasn't checked systematically, but donors' levels deeper than 0.1 eV were 0.3 eV from measured ones on average, and anion vacancies' 0.5 eV; any level at which the 4f shell of Pr gains or loses an electron is missing, and so is any charge that needs one."}, "notes": ["Charges from +2 to −2 were calculated, in a supercell of 50 atoms whose images lie 11.4 Å apart. There, at one mean-value k-point, away from Γ, VASP relaxed 15 defect structures with PBEsol, and then, with r²SCAN+rVV10, the best at each charge that the defect held. A relaxation stops, often at its first step in the second functional, once it is predicted to gain under 4 meV more in the first or 8 meV in the second, and that gain is counted. One that runs out of steps may have up to 50 meV left. The size correction (after Kumagai and Oba) uses a static permittivity of 17 to 25 by axis.", "The 4f electrons of Pr are held in the core, so any band edge, level or trapping that they would bring is left out.", "An electron that might trap itself beside it wasn't sought. Only the nearest neighbours are listed, so longer bonds may be left out.", "The remaining notes are on the crystal's structure and ground state.", "Without spin–orbit coupling, a narrow gap in r²SCAN+rVV10 of a compound of Sb, Te, Hg or Tl can be too wide as well as too narrow.", "With spin–orbit coupling a gap in r²SCAN+rVV10 is usually too narrow, so it needn't be nearer the real one than the gap without."], "structure": {"cell": {"a": 3.96, "b": 5.354, "c": 12.522}, "sites": [["Sc", "4i", 0, 0, 0.1687], ["Te", "2b", 0, 0.5, 0.5], ["Se", "4j", 0.5, 0, 0.3142]], "relaxed_in": "r²SCAN+rVV10", "starting_structure": "a calculated one, made by putting other elements into a structure from the Materials Project or the Crystallography Open Database and relaxing it with the learned potential PET-OMat"}, "values": {"host_band_gap_eV": 1.34, "stable_charges": [0], "transition_levels": []}, "ground_state": {"method": "r²SCAN+rVV10", "program": "our DFT code", "energy_above_hull_meV_per_atom": 33, "magnetic_order": "none"}, "notes_on_the_results": {"notes": ["VASP then ran HSE06 on one of the defect's structures and on the perfect cell, with the atoms held. Those are the states that were stable in r²SCAN or might become so, and the hybrid hasn't tested any other charge. The valence-band top is the perfect cell's highest level, moved by r²SCAN's step from its k-point to the true top, and the gap of 1.3 eV is HSE06's by our DFT code. These values leave out spin–orbit coupling, which narrows the ground state's gap by 0.15 eV.", "The defect is neutral at every Fermi level, with no level found in the gap. No positive state was found to be stable in the gap. No negative state was found to be stable in the gap.", "Counting from the valence-band top, the study from r²SCAN+rVV10's energies, in the same gap, has no level in the gap.", "At a charge of 0, it has 4 Se at 2.83 to 2.92 Å and 2 Te at 3.04 Å, where Sc had 4 Se at 2.69 Å and 2 Te at 2.90 Å."]}, "run_times": {"this_property": ["Our DFT code, r²SCAN single point, 2 runs (5 atoms): 7 s (72 k-points) and 12 s (320 k-points) on 4 vCPUs (AMD EPYC).", "Our DFT code, r²SCAN single point with band energies, 2 runs (5 atoms, 72 k-points): 8 s (bands at 28 k-points) and 10 s (bands at 78 k-points) on 4 vCPUs (AMD EPYC).", "Our DFT code, HSE06 single point with band energies (5 atoms, 135 k-points, bands at 6 k-points): 76 s on 16 vCPUs (AMD EPYC).", "Our DFT code, r²SCAN single point with band energies (5 atoms, 144 k-points, bands at 4 k-points): 7 s on 4 vCPUs (AMD EPYC).", "Our DFT code, r²SCAN DFPT Γ-point phonons, permittivity and Born charges with their ground state (5 atoms, 135 k-points, further k-points of its own for the field's response): 27 s on 16 vCPUs (AMD EPYC).", "pydefect, finite-size charge corrections, 13 runs: 2 to 4 s each on 4 vCPUs (AMD EPYC), summing to 35 s.", "Its runs, timed or not, include those on the perfect crystal, and the semilocal search for the defect's structures."]}}